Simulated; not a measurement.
{"formula": "NaCr3V2Se8", "space_group": "C2/m", "property": "electric field gradients and quadrupole couplings", "method": {"name": "r²SCAN", "program": "dft", "known_error": "In our tests on 74 crystals, none a known magnet or with a U, 83 quadrupole couplings lay typically 10% from the measured ones, but small ones can be far off, and in four salts with nearly degenerate d orbitals Fe's Mössbauer splittings were mostly 1.6 to 3 times too large."}, "notes": ["The gradients are for atoms at rest. Vzz is the tensor's principal value of largest size. A coupling is the size of eQVzz/h, for the isotope's tabulated quadrupole moment Q (Stone, IAEA, INDC(NDS)-0833, 2021). A site's number counts its element's sites in the structure's order.", "The gradients are those of the magnetic state, whose order, uneven filling of the orbitals or slight distortion can give a site a gradient or an asymmetry that the structure's symmetry forbids. Where it makes a site's atoms differ, the largest is given. An NQR line leaves out the hyperfine field of that order, which would split it.", "The remaining notes are on the crystal's structure and ground state.", "r²SCAN can choose the wrong magnetic order, or give one to a crystal that really has none."], "caution": "The crystal's structure or ground state is in some doubt; see the notes after the results.", "values": {"sites": {"Na": {"Vzz_1e21_V_per_m2": -0.55, "asymmetry": 0.58, "Vzz_axis": "at 35° to its shortest bond (to Se)", "isotope": "23Na", "quadrupole_coupling_size_MHz": 1.39, "highest_NQR_line_MHz": 0.731}, "Cr1": {"Vzz_1e21_V_per_m2": 0.88, "asymmetry": 0.1, "isotope": "53Cr", "quadrupole_coupling_size_MHz": 3.2, "highest_NQR_line_MHz": 1.6}, "Cr2": {"Vzz_1e21_V_per_m2": -1.37, "asymmetry": 0.29, "isotope": "53Cr", "quadrupole_coupling_size_MHz": 4.96, "highest_NQR_line_MHz": 2.51}, "V": {"Vzz_1e21_V_per_m2": 1.74, "asymmetry": 0.74, "isotope": "51V", "quadrupole_coupling_size_MHz": 2.19, "highest_NQR_line_MHz": 0.443}, "Se1": {"Vzz_1e21_V_per_m2": 3.94, "asymmetry": 0.66}, "Se2": {"Vzz_1e21_V_per_m2": -3.8, "asymmetry": 0.77}, "Se3": {"Vzz_1e21_V_per_m2": -6.04, "asymmetry": 0.01}, "Se4": {"Vzz_1e21_V_per_m2": 3.01, "asymmetry": 0.4}}}, "structure": {"cell": {"a": 19.055, "b": 3.668, "c": 8.891, "beta": 107.88}, "sites": [["Na", "2a", 0, 0, 0], ["Cr", "2d", 0, 0.5, 0.5], ["Cr", "4i", 0.1564, 0, 0.4664], ["V", "4i", 0.2102, 0, 0.8542], ["Se", "4i", 0.0798, 0, 0.6476], ["Se", "4i", 0.262, 0, 0.3427], ["Se", "4i", 0.3388, 0, 0.0115], ["Se", "4i", 0.4231, 0, 0.6924]], "relaxed_in": "r²SCAN", "starting_structure": "a calculated one, made by putting other elements into a structure from the Materials Project or the Crystallography Open Database and relaxing it with the learned potential PET-OMat"}, "ground_state": {"method": "r²SCAN", "program": "dft", "energy_above_hull_meV_per_atom": 22, "magnetic_order": "ferromagnetic"}, "notes_on_the_results": {"notes": ["The remaining notes are on the crystal's structure and ground state.", "Without a U, the gap in r²SCAN of a compound with moments on an open d shell can be several times too narrow."]}, "run_times": {"this_property": ["r²SCAN single point with electric field gradients (14 atoms, 150 k-points, spin-polarised): 40 s on 16 vCPUs (Intel Xeon)."]}}